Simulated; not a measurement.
{"formula": "CdSiP2", "space_group": "I-42d", "property": "an insulator's quasiparticle gap, as photoemission measures it", "method": {"name": "G₀W₀, starting from the crystal as relaxed in r²SCAN", "program": "dft", "settings": {"start": "HSE06"}, "as_run": ["G₀W₀ from HSE06, by the DFT code, on the structure that r²SCAN relaxed in the DFT code, with the screening's full dependence on frequency and without spin–orbit coupling or phonons."], "by_quantity": ["band gap, least direct gap: G₀W₀ from HSE06"], "in_general": "One step of many-body perturbation theory corrects a starting functional's band edges for screened exchange and correlation. Excitons, phonons and spin–orbit coupling, which usually lower absorption edges, are left out. Started from r²SCAN it averaged 0.1 eV above 24 simple solids' measured gaps, and started from HSE06 0.3, scattering by 0.2. From r²SCAN, shallow filled d levels left gaps too narrow, by 1.4 eV in CuCl and 0.5 in ZnO, probably partly because our basis is incomplete. The DFT code calculates the quasiparticle levels. Our own scripts extrapolate them in plane waves and k-points, interpolate the corrections onto the crystal's denser bands, and for heavy atoms may estimate spin–orbit coupling from its effect in r²SCAN."}, "notes": ["G₀W₀ from HSE06, by the DFT code, on the structure that r²SCAN relaxed in the DFT code, with the screening's full dependence on frequency and without spin–orbit coupling or phonons."], "values": {"band_gap_by_G₀W₀_from_HSE06_in_eV": 2.33, "least_direct_gap_by_G₀W₀_from_HSE06_in_eV": 2.33, "excess_of_the_least_direct_gap_over_the_band_gap_by_G₀W₀_from_HSE06_in_eV": 0}, "structure": {"cell": {"a": 5.696, "c": 10.476}, "sites": [["Cd", "4a", 0, 0, 0], ["Si", "4b", 0, 0, 0.5], ["P", "8d", 0.2963, 0.25, 0.125]], "relaxed_in": "r²SCAN", "starting_structure": "a calculated one from the Open Quantum Materials Database"}, "notes_on_the_results": {"notes": ["Band gap by G₀W₀: 2.33 eV, direct, at Γ.", "In HSE06, G₀W₀'s two edge states lie 2.01 eV apart. With bare exact exchange in place of HSE06's exchange and correlation they would lie 7.0 eV apart, so screening takes back 4.6 eV. The quasiparticles' weights Z are 0.78 at the top and 0.81 at the bottom.", "Convergence: 32 k-points, with the screening and the empty bands cut off at 100 eV, give an unconverged 2.10 eV. Extrapolating the mesh, from 16 and 32 points, changes that by +0.06 eV. Extrapolating the basis, by runs with harder PAW files and cutoffs of up to 260 eV on a coarser mesh, from r²SCAN, and by a remainder that is fitted to higher cutoffs in small cells, changes it by +0.17 eV. The numerical error is about ±0.08 eV, mostly from the k-mesh.", "Spin–orbit coupling changes r²SCAN's gap by under 0.02 eV."], "on_the_method": {"caveats": ["The numerical error is about ±0.08 eV, mostly from the k-mesh."], "uncertainty_of_the_calculation": {"band gap": "0.08 eV"}}}, "run_times": {"this_calculation": ["G₀W₀@HSE06 quasiparticle energies with their ground state, 2 runs (8 atoms, 420 bands, 100 eV screening cutoff): 4.0 min (16 k-points) and 7.7 min (32 k-points) on 4 vCPUs (Intel Xeon).", "G₀W₀@r²SCAN quasiparticle energies with their ground state, 4 runs (8 atoms, 4 k-points): from 26 s (420 bands, 100 eV screening cutoff) to 8.5 min (1,652 bands, 260 eV screening cutoff) on 4 vCPUs (Intel Xeon), summing to 12 min.", "r²SCAN single point with band energies, 2 runs (8 atoms, 75 k-points): 6 s (bands at 1 k-point) and 7 s (bands at 5 k-points) on 4 vCPUs (Intel Xeon).", "r²SCAN+SOC single point with band energies (8 atoms, 75 k-points, with a search for the band edges over many further k-points): 24 s on 16 vCPUs (AMD EPYC).", "Together these used 1.7 vCPU-hours."]}}